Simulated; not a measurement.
{"formula": "PdPtCu4", "space_group": "Cmcm", "property": "electric field gradients and quadrupole couplings", "method": {"name": "r²SCAN", "program": "our DFT code", "known_error": "These runs use's own PAW data, which differ from the ground state's."}, "notes": ["The gradients are for atoms at rest. Vzz is the tensor's principal value of largest size. A coupling is the size of eQVzz/h, for the isotope's tabulated quadrupole moment Q (Stone, IAEA, INDC(NDS)-0833, 2021). A site's number counts its element's sites in the structure's order.", "Spin–orbit coupling is left out, which can move the gradients at and beside Pt. In our tests it moved some heavy elements' by next to nothing, and Bi's in Bi₂Se₃ by over half.", "We haven't compared a gradient at Pt with measurement, so the known error doesn't cover it."], "caution": "Some of these results are doubtful; see the notes after them.", "structure": {"cell": {"a": 3.797, "b": 11.32, "c": 7.128}, "sites": [["Pd", "4c", 0, 0.162, 0.25], ["Pt", "4c", 0, 0.8389, 0.25], ["Cu", "4a", 0, 0, 0], ["Cu", "4c", 0, 0.4995, 0.25], ["Cu", "8f", 0, 0.3362, -0.0004]], "relaxed_in": "r²SCAN", "starting_structure": "a calculated one from the Alexandria database"}, "values": {"sites": {"Pd": {"Vzz_1e21_V_per_m2": 2.53, "asymmetry": 0.05, "isotope": "105Pd", "quadrupole_coupling_size_MHz": 40.3, "highest_NQR_line_MHz": 12.1}, "Pt": {"Vzz_1e21_V_per_m2": 4.53, "asymmetry": 0.17, "Vzz_axis": "along c"}, "Cu1": {"Vzz_1e21_V_per_m2": 3.15, "asymmetry": 0.21, "isotope": "63Cu", "quadrupole_coupling_size_MHz": 16.7, "highest_NQR_line_MHz": 8.43}, "Cu2": {"Vzz_1e21_V_per_m2": 3.03, "asymmetry": 0.35, "isotope": "63Cu", "quadrupole_coupling_size_MHz": 16.1, "highest_NQR_line_MHz": 8.21}, "Cu3": {"Vzz_1e21_V_per_m2": 1.97, "asymmetry": 0.2, "isotope": "63Cu", "quadrupole_coupling_size_MHz": 10.5, "highest_NQR_line_MHz": 5.28}}}, "ground_state": {"method": "r²SCAN", "program": "our DFT code", "energy_above_hull_meV_per_atom": 12, "magnetic_order": "none"}, "notes_on_the_results": {"notes": ["By Löwdin's projections in our DFT code, Pt's d orbitals hold 9.27 electrons, and dxy + dx²−y² − (dxz + dyz)/2 − dz² is −0.01, with z along the axis of Vzz. These counts move charge from anions to cations, so they compare only between sites with like neighbours, and to about 0.03 electron. A positive imbalance makes Vzz more positive, but uneven p orbitals, which aren't counted, often outweigh it.", "The gradient at Pd and Pt is what is left of large parts that cancel. In our repeats of gradients over 0.3 × 10²¹ V/m² that passed our other checks, our DFT code's and VASP's sizes differed by over a quarter at 3 of 36 sites of Pd.", "At Pd, Cu1, Cu2 and Cu3, a coarser mesh of k-points may change the gradient by up to a quarter, or by 0.04 × 10²¹ V/m² where it is small."]}, "run_times": {"this_property": ["Our DFT code, r²SCAN single point with electric field gradients (12 atoms, 1,152 k-points): 82 s on 4 vCPUs (Intel Xeon).", "Our DFT code, r²SCAN single point with electric field gradients on a coarser k-mesh as a check (12 atoms, 540 k-points): 60 s on 4 vCPUs (Intel Xeon).", "Our DFT code, r²SCAN single point (12 atoms, 540 k-points): 66 s on 4 vCPUs (AMD EPYC).", "Together these used 14 vCPU-minutes."]}}